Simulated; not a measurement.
{"formula": "La4SbP2", "space_group": "Cmcm", "property": "relaxed structure and formation energy", "method": {"name": "r²SCAN+rVV10", "program": "dft"}, "notes": ["A learned potential took the relaxation's first steps, and DFT finished it. No distortion of lower symmetry was looked for, except any that an order of spins or orbitals brings, so the crystal may be unstable against one.", "The states at the Fermi level are averaged over about 0.1 eV.", "A label such as La1 counts that element's sites, in the structure's order.", "Our list of phases has no other structure of this formula, so none was compared."], "structure": {"cell": {"a": 4.339, "b": 13.986, "c": 14.339}, "sites": [["La", "4a", 0, 0, 0], ["La", "4c", 0, 0.4384, 0.25], ["La", "8f", 0, 0.2677, 0.6167], ["Sb", "4c", 0, 0.1069, 0.25], ["P", "8f", 0, 0.3644, 0.0605]], "relaxed_in": "r²SCAN+rVV10", "before_relaxation": {"source": "a calculated one from the Alexandria database", "space_group": "Cmcm", "cell": {"a": 4.343, "b": 14.002, "c": 14.341}, "sites": [["La", "4a", 0, 0, 0], ["La", "4c", 0, 0.4389, 0.25], ["La", "8f", 0, 0.2679, 0.616], ["Sb", "4c", 0, 0.107, 0.25], ["P", "8f", 0, 0.3641, 0.061]]}}, "values": {"formation_energy_eV_per_atom": -1.496, "energy_above_hull_meV_per_atom": 27, "cohesive_energy_eV_per_atom": 5.33, "band_gap_eV": 0.0, "states_at_fermi_level_per_eV_per_atom": 0.63, "unenhanced_sommerfeld_coefficient_mJ_per_K2_per_mol_of_atoms": 1.47, "density_g_per_cm3": 5.64, "volume_Å3_per_atom": 31.08, "magnetic_order": "antiferromagnetic", "kind_of_order_is_decided_in_this_method": true, "net_moment_μB_per_formula_unit": 0.0, "formation_energy_with_spin_orbit_eV_per_atom": -1.499, "band_gap_with_spin_orbit_eV": 0.0, "states_at_fermi_level_with_spin_orbit_per_eV_per_atom": 0.62, "dimensions_of_bonding": 3, "is_polar": false, "nearest_neighbours_Å": {"La–P": 2.88, "La–Sb": 3.2}, "neighbours": {"La1": "4 P at 3.01 Å and 2 Sb at 3.88 Å [LaP₄ square]", "La2": "2 P at 2.91 Å (138° apart) and 2 Sb at 3.20 Å [LaP₂Sb₂, with angles of 85, 105 and 138°]", "La3": "3 P (1 at 2.88 and 2 at 2.96 Å), 2 Sb at 3.38 Å and 6 La at 3.82 to 4.10 Å", "Sb": "8 La (2 at 3.20, 4 at 3.38 and 2 at 3.88 Å) [1 more La at 4.64 Å]", "P": "6 La at 2.88 to 3.01 Å [PLa₆ octahedron, angles 87 to 94°]"}, "lowest_mixture_of_other_formulas": [{"formula": "La6SbP4", "space_group": "Cmcm", "share_of_atoms": 0.786, "formation_energy_eV_per_atom": -1.641, "structure_is_from": "Alexandria"}, {"formula": "La2Sb", "space_group": "I4/mmm", "share_of_atoms": 0.214, "formation_energy_eV_per_atom": -1.091, "structure_is_from": "the Materials Project"}], "energy_above_that_mixture_meV_per_atom": 27}, "notes_on_the_results": {"notes": ["The values with spin–orbit coupling rest on a further run, with no atom moved and the spins started along c. All the others leave it out. The coupling's change in the states at the Fermi level is only rough, above all near a band's edge, since its tetrahedra aren't corrected for the bands' curvature.", "The hull is built from a list of measured and predicted phases of these elements, in the same method. Most of those were relaxed by a learned potential and then loosely by DFT, which in a few left the potential's cell as it was. Unlike the crystal, the competing phases and elements weren't searched for opposed orders of spins that no one atom holds, which could lower some of them.", "Through its 4 P, La1 shares edges with 4 La, and corners with 12 La (La–P–La 92 to 179°). Through its 2 P, La2 shares corners with 10 La (La–P–La 88 to 173°). Through its 3 P, La3 shares edges with 3 La, and corners with 9 La (La–P–La 88 to 179°). That count leaves out Sb.", "The formation energy is relative to double hcp La, rhombohedral Sb and black P (measured enthalpies usually start from red P or else from white P, which lies higher).", "The relaxed crystal is itself among the listed phases, one from Alexandria.", "Each spin is spread over several atoms or lies between them. The spin density's absolute value adds up to 0.90 μB per formula unit, and the moments within atomic spheres, without their signs, to 0.19. The state that counts as parallel spins has a net moment of 0.93 μB per formula unit. DFT often gives a metal weak moments that the real one lacks, so this one's may not be real."], "on_the_method": {"known_error": "On compounds with a large volume per atom in our tests, it missed measured formation enthalpies by 0.06 eV per atom and volumes by 1.7% on average. Its competing phases and elements may have used any of our builds. Put on one zero, their energies agreed within 0.13 meV per atom in nine of ten, but about one magnetic run in fifty ended in another state."}}, "run_times": {"relaxation_and_ground_state": ["The learned potential PET-MAD, first guess at the structure, which DFT may not use (14 atoms): 11 s on 4 vCPUs (Intel Xeon).", "r²SCAN+rVV10 single point, 2 runs (14 atoms): 22 s (96 k-points, light settings) and 37 s (24 k-points, spin-polarised) on 4 vCPUs (AMD EPYC).", "r²SCAN+rVV10 single point, 9 runs: from 13 s (14 atoms, 96 k-points, spin-polarised, light settings) to 46 s (28 atoms, 48 k-points, spin-polarised, light settings) on 16 vCPUs, summing to 3.9 min.", "r²SCAN+rVV10 relaxation, 2 runs (14 atoms, 96 k-points, 5 steps): 20 s and 37 s (spin-polarised) on 16 vCPUs (AMD EPYC).", "r²SCAN+rVV10 single point, 24 runs (spin-polarised): from 61 s to 6.6 min (both of those: 28 atoms, 24 k-points, light settings) on 4 vCPUs (Intel Xeon), summing to 56 min.", "r²SCAN+rVV10 single point, 4 runs (28 atoms, spin-polarised): from 38 s (108 k-points) to 29 min (288 k-points) on 16 vCPUs (Intel Xeon), summing to 33 min.", "r²SCAN+rVV10 single point with band energies (28 atoms, 108 k-points, bands at 87 k-points, spin-polarised): 3.5 min on 16 vCPUs (Intel Xeon).", "r²SCAN+rVV10 single point with density of states (28 atoms, 24 k-points, 192-point k-mesh for the density of states, spin-polarised): 1.7 min on 16 vCPUs (Intel Xeon).", "r²SCAN+rVV10+SOC single point with density of states (28 atoms, 24 k-points, 192-point k-mesh for the density of states): 37 min on 16 vCPUs (Intel Xeon).", "Together these used 25 vCPU-hours."]}}